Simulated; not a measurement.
{"formula": "Mg30ZnCoO32", "space_group": "P4/mmm", "property": "band gap", "method": {"name": "HSE06, without phonons or spin–orbit coupling", "program": "dft", "known_error": "In our tests on 44 magnetic insulators of 3d metals, HSE06 missed the measured gap, mostly an edge of absorption, by 0.7 eV on average, and was usually too wide."}, "notes": ["Whether the gap is direct is left open, since the calculated cell is nearly 32 copies of a smaller one, whose bands it folds together.", "Excitations within a partly filled d shell can absorb light far below this gap.", "The remaining notes are on the crystal's structure and ground state.", "r²SCAN+U can choose the wrong magnetic order, or give one to a crystal that really has none."], "caution": "The crystal's structure or ground state is in some doubt; see the notes after the results.", "values": {"band_gap_eV": 4.73, "gap_type": null, "least_direct_gap_eV": null, "sizes_of_the_largest_moments_within_atomic_spheres_μB": {"Co": 2.62}}, "structure": {"cell": {"a": 8.417, "c": 8.417}, "sites": [["Mg", "1a", 0, 0, 0], ["Mg", "1c", 0.5, 0.5, 0], ["Mg", "2e", 0, 0.5, 0.5], ["Mg", "2f", 0, 0.5, 0], ["Mg", "4j", 0.25, 0.25, 0], ["Mg", "4k", 0.25, 0.25, 0.5], ["Mg", "8s", 0.25, 0, 0.2501], ["Mg", "8t", 0.25, 0.5, 0.2501], ["Zn", "1b", 0, 0, 0.5], ["Co", "1d", 0.5, 0.5, 0.5], ["O", "2g", 0, 0, 0.2471], ["O", "2h", 0.5, 0.5, 0.247], ["O", "4i", 0, 0.5, 0.2497], ["O", "4l", 0.2501, 0, 0], ["O", "4m", 0.2526, 0, 0.5], ["O", "4n", 0.2499, 0.5, 0], ["O", "4o", 0.2473, 0.5, 0.5], ["O", "8r", 0.25, 0.25, 0.2504]], "relaxed_in": "r²SCAN+U (U = 2.3 eV on Co)", "starting_structure": "a calculated one from the Materials Project"}, "ground_state": {"method": "r²SCAN+U", "program": "dft", "energy_above_hull_meV_per_atom": 3, "band_gap_eV": 3.64, "magnetic_order": "ferromagnetic", "kind_of_order_is_decided_in_this_method": false}, "notes_on_the_results": {"notes": ["The remaining notes are on the crystal's structure and ground state.", "The magnetic order is undecided, since the lowest states are too close to rank with confidence. The spins lie 8.4 Å or more apart and hardly couple, so they would be paramagnetic at all but the lowest temperatures."]}, "run_times": {"this_property": ["HSE06 single point with band energies (64 atoms, 12 k-points, bands at 4 k-points, spin-polarised): 2.6 min on 32 vCPUs (Intel Xeon)."]}}